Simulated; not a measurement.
{"guest": "Sb", "face": "W(100)", "about": "Sb in place of W, from the face inwards. That bears on whether it gathers at the face of a growing film of W, or is buried in it.", "method": "Plane-wave PAW DFT in VASP 6.6.1, with its usual datasets at 450 eV. rev-vdW-DF2 made the structures, from the proposals of the learned potential PET-MAD. RPBE, BEEF-vdW and r²SCAN+rVV10 are single points on those, with all lengths scaled to each one's own lattice. The face is an ideal one, in a small cell with no other defect, and energies are electronic unless they say otherwise. The slab is W56, 9.4 Å thick with its lowest 16 atoms held, in a cell of 0.81 nm² by 23 Å. Its k-mesh is 3×3 for structures and 4×4 shifted for energies, which are extrapolated from a Gaussian smearing of 0.2 eV, and have a dipole correction. The slab's runs have no spin, and each state was tested for a magnet from one start in rev-vdW-DF2. Against rev-vdW-DF2's, lengths are +0.8% in RPBE, +0.5% in BEEF-vdW, -0.1% in r²SCAN+rVV10. The guest is counted from SbH3 less 3/2 H2, in the gas, and the atom that it replaces from solid W.", "search": "One W atom was replaced in each of 4 of its planes. At each site, PET-MAD relaxed 32 starts up to 1.5 Å off the site, and DFT the lowest one or two that stayed within 2.4 Å of it and left the other atoms on theirs. Any structure in which whole planes of the film had slid was set aside, even if lower, since these values are for the unfaulted film. The guest may be lower between the atoms, on top of the face, or where a neighbour has filled the site, none of which is sought here, and nor is any barrier.", "known_errors": ["Our check against measurements, mostly quoted ones, had only lone atoms in pure metals, with no halogen and only two on a lattice site. It added the interstitials' zero-point energies. For the deepest H's energy against the enthalpy of solution in the bulk, in 14 cases (H), rev-vdW-DF2 was off by a mean 0.11 eV (24% of their mean size), and by 21% in the changes between them, which met our mark. The first figure is 42% in RPBE, 52% in BEEF-vdW and 23% in r²SCAN+rVV10. For the face's state against the deepest, beside the enthalpy of segregation, in 15 cases (C, S, Si and H), rev-vdW-DF2 was off by a mean 0.29 eV (23% of their mean size), and by 56% in the changes between them, which missed our mark. The first figure is 25% in RPBE, 25% in BEEF-vdW and 30% in r²SCAN+rVV10. Those on a lattice site were off by 0.70 eV (50%) and 0.75 eV (79%), against measurements that we had marked beforehand as weak.", "In random samples, the differences between a case's states and tops moved by a mean 0.01 eV (1% of their mean size) and at most 0.10 eV, in 174 cases, with two more k-points each way in rev-vdW-DF2. Lone atoms' formation energies then moved by a mean 0.01 eV (1% of their mean size) and at most 0.14 eV, in 171 cases. The Bader charges' grid wasn't tested.", "Our DFT code, a second code with its own datasets, differed on the energies between states and tops by a mean 0.02 eV (1% of their mean size) and at most 0.14 eV, in 122 cases, and in r²SCAN+rVV10 by a mean 0.02 eV (1% of their mean size) and at most 0.15 eV, in 122 cases. It didn't repeat the formation energies.", "On lattice sites, a larger slab moved those differences in rev-vdW-DF2 by a mean 0.11 eV (13% of their mean size) and at most 0.53 eV, in 18 cases, and the formation energies by a mean 0.09 eV (5% of their mean size) and at most 0.59 eV, in 20 cases.", "Between the atoms, a larger slab moved those differences in rev-vdW-DF2 by a mean 0.08 eV (4% of their mean size) and at most 0.37 eV, in 9 cases, and the formation energies by a mean 0.05 eV (4% of their mean size) and at most 0.20 eV, in 9 cases.", "With three times the starts, on the same potential, 1 of 119 states and 1 of 15 tops were new or over 0.05 eV lower."], "sites": [{"site_under_the_outermost_atoms_Å": 0.0, "the_guest_lies": "in the site", "formation_energy_eV": {"rev-vdW-DF2": -3.44, "RPBE": -2.84, "BEEF-vdW": -3.26, "r²SCAN+rVV10": -3.48, "range": "0.64 eV, 20% of their mean size", "signs": "agree"}, "energy_over_that_at_4.6_Å_eV": {"rev-vdW-DF2": -4.51, "RPBE": -4.43, "BEEF-vdW": -4.49, "r²SCAN+rVV10": -4.63, "range": "0.20 eV, 4% of their mean size", "signs": "agree"}, "in_rev-vdW-DF2": {"move_off_the_site_Å": 0.51, "height_over_the_clean_face's_outermost_atoms_Å": 0.46, "nearest_neighbours_Å": {"W": [2.96, 2.96, 2.96, 2.96, 3.19, 3.19, 3.44, 3.44, 3.51]}, "bader_charge_e": -0.22, "largest_move_of_a_film_atom_Å": 0.28, "it_and_its_neighbours_Å": "Sb 0.00 0.00 0.46; W 0.02 2.26 -1.44; W 2.24 0.00 -1.47; W 0.02 -2.26 -1.44; W -2.25 0.00 -1.46; W -2.21 2.24 -0.06; W -2.21 -2.24 -0.06; W 2.52 2.30 0.00; W 2.52 -2.30 0.00; W 0.01 0.00 -3.05"}}, {"site_under_the_outermost_atoms_Å": 1.5, "the_guest_lies": "in the site", "formation_energy_eV": {"rev-vdW-DF2": 0.29, "RPBE": 0.86, "BEEF-vdW": 0.52, "r²SCAN+rVV10": 0.47, "range": "0.57 eV, 107% of their mean size", "signs": "agree"}, "energy_over_that_at_4.6_Å_eV": {"rev-vdW-DF2": -0.78, "RPBE": -0.73, "BEEF-vdW": -0.71, "r²SCAN+rVV10": -0.69, "range": "0.09 eV, 12% of their mean size", "signs": "agree"}, "in_rev-vdW-DF2": {"move_off_the_site_Å": 0.74, "height_over_the_clean_face's_outermost_atoms_Å": -0.73, "nearest_neighbours_Å": {"W": [2.89, 2.89, 2.9, 2.9, 3.21, 3.21, 3.22, 3.22, 3.22, 3.23, 3.23, 3.23]}, "bader_charge_e": -0.3, "largest_move_of_a_film_atom_Å": 0.79, "it_and_its_neighbours_Å": "Sb 0.00 0.00 -0.73; W 2.76 -0.01 0.13; W -0.02 2.76 0.12; W -0.02 -2.77 0.12; W -2.77 -0.01 0.12; W 2.21 2.22 -1.43; W 2.21 -2.22 -1.43; W 2.20 0.00 -3.08; W -2.23 2.22 -1.43; W -0.01 2.21 -3.08; W -0.01 -2.22 -3.08; W -2.23 -2.23 -1.44; W -2.23 -0.01 -3.08"}}, {"site_under_the_outermost_atoms_Å": 3.1, "the_guest_lies": "in the site", "formation_energy_eV": {"rev-vdW-DF2": 0.57, "RPBE": 1.1, "BEEF-vdW": 0.73, "r²SCAN+rVV10": 0.66, "range": "0.53 eV, 69% of their mean size", "signs": "agree"}, "energy_over_that_at_4.6_Å_eV": {"rev-vdW-DF2": -0.5, "RPBE": -0.49, "BEEF-vdW": -0.49, "r²SCAN+rVV10": -0.5, "range": "0.01 eV, 2% of their mean size", "signs": "agree"}, "in_rev-vdW-DF2": {"move_off_the_site_Å": 0.01, "height_over_the_clean_face's_outermost_atoms_Å": -3.08, "nearest_neighbours_Å": {"W": [2.77, 2.79, 2.79, 2.8, 2.81, 2.82, 2.82, 2.86, 3.11, 3.15, 3.15, 3.16, 3.22, 3.22]}, "bader_charge_e": -0.17, "largest_move_of_a_film_atom_Å": 0.09, "it_and_its_neighbours_Å": "Sb 0.00 0.00 -3.08; W 2.27 0.00 -4.67; W -0.03 2.29 -4.66; W -0.03 -2.29 -4.66; W -2.31 0.00 -4.67; W -2.27 0.00 -1.42; W -0.06 2.28 -1.41; W -0.06 -2.28 -1.41; W 2.32 0.00 -1.41; W 0.24 0.00 0.02; W 2.21 2.25 -3.06; W 2.21 -2.25 -3.06; W -0.03 0.00 -6.23; W -2.30 2.26 -3.06; W -2.30 -2.26 -3.06"}}, {"site_under_the_outermost_atoms_Å": 4.6, "the_guest_lies": "in the site", "formation_energy_eV": {"rev-vdW-DF2": 1.07, "RPBE": 1.59, "BEEF-vdW": 1.23, "r²SCAN+rVV10": 1.16, "range": "0.52 eV, 41% of their mean size", "signs": "agree"}, "in_rev-vdW-DF2": {"move_off_the_site_Å": 0.03, "height_over_the_clean_face's_outermost_atoms_Å": -4.62, "nearest_neighbours_Å": {"W": [2.79, 2.8, 2.81, 2.81, 2.81, 2.81, 2.81, 2.82, 3.16, 3.17, 3.17, 3.19, 3.19, 3.19]}, "bader_charge_e": -0.21, "largest_move_of_a_film_atom_Å": 0.08, "it_and_its_neighbours_Å": "Sb 0.00 0.00 -4.62; W 2.28 0.00 -3.01; W -2.28 0.00 -6.25; W 0.03 -2.30 -3.01; W 0.03 2.30 -3.01; W 0.01 2.29 -6.25; W 0.01 -2.29 -6.25; W -2.31 0.00 -3.01; W 2.30 0.00 -6.25; W -0.02 0.00 -1.46; W -2.23 2.25 -4.63; W -2.23 -2.25 -4.63; W 0.01 0.00 -7.81; W 2.26 2.25 -4.63; W 2.26 -2.25 -4.63"}}], "run_times": ["rev-vdW-DF2 single points on a crystal at several volumes in VASP (1 atoms): 403 s on 16 vCPUs (AMD EPYC).", "RPBE single points on a crystal at several volumes in VASP (1 atoms): 21 s on 16 vCPUs (AMD EPYC).", "BEEF-vdW single points on a crystal at several volumes in VASP (1 atoms): 228 s on 16 vCPUs (Intel Xeon).", "r²SCAN+rVV10 single points on a crystal at several volumes in VASP (1 atoms): 94 s on 16 vCPUs (AMD EPYC).", "a search with the learned potential PET-MAD, 5 runs (56 atoms): 46 to 100 s each on 16 vCPUs (AMD EPYC).", "rev-vdW-DF2 relaxation of a slab in VASP, with the learned potential PET-MAD choosing the steps, 7 runs (56 atoms): 1,185 to 2,569 s each on 16 vCPUs (AMD EPYC, Intel Xeon).", "rev-vdW-DF2 single point on a slab in VASP, with Bader's charges by critic2, 5 runs (56 atoms): 825 to 1,045 s each on 16 vCPUs (AMD EPYC).", "RPBE, BEEF-vdW and r²SCAN+rVV10 single points on a slab in VASP, 5 runs (56 atoms): 2,331 to 5,637 s each on 16 vCPUs (AMD EPYC, Intel Xeon).", "rev-vdW-DF2 test for spin in VASP, 5 runs (56 atoms): 2,403 to 3,009 s each on 16 vCPUs (AMD EPYC).", "rev-vdW-DF2 relaxation of a molecule, and its single points in four functionals, in VASP, 2 runs (2 to 4 atoms): 132 to 213 s each on 16 vCPUs (AMD EPYC)."]}